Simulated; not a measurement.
{"formula": "TmAgSi", "space_group": "P-62m", "property": "surface energy and work function", "of": {"face": "(1 1 -2 1)", "terminations": ["2 Si, with 2 Tm at 0.22 Å beneath it as cut", "AgSi, with Tm at 0.43 Å beneath it as cut"]}, "method": {"name": "r²SCAN on a slab", "program": "our DFT code", "known_error": "In our r²SCAN tests, work functions were 0.2 eV too low on average and up to 0.7 (37 faces of 16 crystals), and five elements' mean surface energies within 21% of measurement; compounds' are untested."}, "notes": ["The surface stress is rough: in our test on one face of a metal, it went from 0.8 to 1.9 N/m with the mesh and the thickness.", "The cut breaks 13.9 Tm–Ag (3.09 to 3.27 Å), 10.8 Tm–Si (2.91 to 2.93 Å), 7.7 Ag–Si (2.65 to 2.71 Å), 6.2 Tm–Tm (3.61 Å) and 3.1 Ag–Ag (3.03 Å) bonds per nm², for the two new faces together.", "The slab's two sides differ, so its energy and stress are their means, and any pair of numbers is in the order of the terminations.", "The slab is bare and stoichiometric. A learned potential (PET-OMat) chose its cut and starting positions, from which r²SCAN relaxed it, with its middle held. A reconstruction may have been missed, and no other thickness was tried.", "The remaining notes are on the crystal's structure and ground state.", "Tm is calculated as trivalent, with its 4f electrons held in the core, so their moment and levels are left out. Its PAW file is pslibrary's, regenerated with an added f projector that was set by agreement with VASP."], "caution": "The crystal's structure or ground state is in some doubt; see the notes after the results.", "structure": {"cell": {"a": 6.951, "c": 4.129}, "sites": [["Tm", "3f", 0.4182, 0, 0], ["Ag", "3g", 0.7485, 0, 0.5], ["Si", "1a", 0, 0, 0], ["Si", "2d", "1/3", "2/3", 0.5]], "relaxed_in": "r²SCAN", "starting_structure": "a calculated one from the Materials Project", "slab": {"atoms": 36, "thickness_A": 10.6, "surface_cell": {"a": 8.09, "b": 8.08, "gamma": 96.2}}}, "values": {"mean_surface_energy_J_per_m2": 1.35, "work_function_eV": [4.09, 3.86], "mean_tensile_surface_stress_averaged_over_directions_N_per_m": 1.0, "outer_atoms_move_out_from_slab_middle_A": [{"Si": 0.01}, {"Ag": -0.19, "Si": -0.06}]}, "ground_state": {"method": "r²SCAN", "program": "our DFT code", "energy_above_hull_meV_per_atom": 0, "magnetic_order_without_4f_moments": "none"}, "notes_on_the_results": {"notes": ["The remaining notes are on the crystal's structure and ground state.", "Learned potentials relaxed some other structures of this formula and put them higher, and DFT didn't calculate them, so one may still be lower."]}, "run_times": {"this_property": ["The learned potential PET-OMat, first guess at the structure, which DFT may not use (9 atoms): 11 s on 4 vCPUs (AMD EPYC).", "The learned potential PET-OMat, screening and relaxations of candidate slabs, 3 runs (at most 112 atoms): from 22 s (1 face) to 3.5 min (11 faces) on 16 vCPUs (AMD EPYC), summing to 4.6 min.", "Our DFT code, r²SCAN relaxation in a fixed cell, 5 runs (cell with vacuum): from 22 s (27 atoms, 36 k-points, 4 steps) to 2.8 min (54 atoms, 30 k-points, 5 steps) on 16 vCPUs (AMD EPYC), summing to 8.1 min.", "Our DFT code, r²SCAN single point, 6 runs: from 27 s (27 atoms, 64 k-points, cell with vacuum) to 2.9 min (54 atoms, 56 k-points, cell with vacuum) on 16 vCPUs (AMD EPYC), summing to 9.1 min.", "Our DFT code, r²SCAN single point, 3 runs (9 atoms): from 32 s (1,024 k-points) to 2.1 min (1,232 k-points) on 4 vCPUs (AMD EPYC), summing to 4.7 min.", "Together these used 6.2 vCPU-hours.", "These runs were for 5 cuts of its faces together."]}}